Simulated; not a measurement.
{"formula": "Ni4GeSi3", "space_group": "P2_1/m", "property": "lattice thermal conductivity", "of": {"temperature_K": 600}, "method": {"name": "the phonons' Boltzmann equation with three-phonon, four-phonon and isotope scattering but none by electrons, and wave-like tunnelling between branches, on forces from r²SCAN", "program": "The DFT code, phono3py 4.13 and FourPhonon 1.3, with our own scripts for the force constants", "known_error": "In our test on six metals, against the lattice's part in published calculations that have the electrons' scattering, three came within 15% and three were about 2 to 4 times too high, and four carbides and nitrides that we checked for their high values were 4 to 9 times too high."}, "notes": ["The conductivity is the ordered model's. Scattering by disorder is left out, so the disordered alloy's may be several times lower, above all where it mixes unlike masses.", "The conductivity is a mean over directions, for the perfect lattice as it is at 0 K, whether or not that survives to this temperature.", "The force constants were fitted to the forces in 86 randomly displaced supercells, without the long-range forces of Born charges, which need a gap.", "In r²SCAN the crystal has no gap, or one of under 0.1 eV. Heat that electrons carry, which is most of a good metal's, is left out, and so is their scattering of phonons. In our test, InAs, InSb and black phosphorus, whose calculated gaps are under 0.1 eV, came within 13% of their measured conductivities. Cu, TiC and θ-TaN came within 15% of the lattice's part in published calculations that have that scattering, but W was 4 times as high. Al was about 2 to 3.5 times as high as published even without it. TiN, HfN, TaC and NbC, which were checked for their high values, were 4 to 9 times as high as published lattice parts.", "The strongest bonds set the cubic forces' share, which says little of a loosely held atom.", "The carriers' medians are weighted by the heat that each mode carries, and that of the free path needn't be the product of the other two. These medians follow whichever modes still carry the heat, so more scattering can raise them.", "Branches are counted from the lowest at each wavevector.", "The phonons' mesh has 585 wavevectors, and a listed mode's share of the heat is that of all its equivalent wavevectors together. The modes nearest Γ also stand for the longer waves that the mesh misses, so their shares, and those of the lowest frequencies, depend on the mesh.", "Tunnelling between branches is in the conductivity, and is left out of the shares of the heat and of the medians. Tunnelling isn't calculated again for any figure in grains, with one isotope or without four-phonon scattering.", "The grains' walls are taken to scatter every phonon.", "The heat capacity and the diffusivity too are the vibrations' alone.", "The supercells' electrons are smeared by 0.2 eV, which weakens any anomaly that comes from the Fermi surface.", "Wavevectors q are in the reciprocal axes of the conventional cell."], "structure": {"cell": {"a": 5.175, "b": 3.358, "c": 11.275, "beta": 90.07}, "sites": [["Ni", "2e", 0.0057, 0.25, 0.0925], ["Ni", "2e", 0.0125, 0.25, 0.592], ["Ni", "2e", 0.4964, 0.25, 0.6533], ["Ni", "2e", 0.5126, 0.25, 0.1521], ["Ge", "2e", 0.1838, 0.25, 0.2921], ["Si", "2e", 0.183, 0.25, 0.7939], ["Si", "2e", 0.6801, 0.25, 0.9586], ["Si", "2e", 0.6818, 0.25, 0.4604]], "relaxed_in": "r²SCAN", "starting_structure": "an ordered model of a disordered alloy, made by putting other elements into a structure from the Materials Project or the Crystallography Open Database and relaxing it with the learned potential PET-OMat"}, "values": {"conductivity_W_per_m_K": 3.9, "conductivity_by_axis_W_per_m_K": {"a": 4.2, "b": 3.7, "c": 3.9}, "isotopically_pure_conductivity_W_per_m_K": 4.0, "conductivity_in_100_nm_grains_W_per_m_K": 3.1, "lattice_thermal_diffusivity_mm2_per_s": 1.2, "isochoric_heat_capacity_MJ_per_m3_K": 3.28, "heat_carriers": {"median_free_path_nm": 18, "median_speed_km_per_s": 3.6, "median_lifetime_ps": 4.2, "percent_of_heat_capacity_that_carries_half_the_heat": 0.73}, "frequency_below_which_heat_is_carried_cm-1": {"50%": 73, "90%": 152}, "percent_of_heat_by_frequency_cm-1": {"0 to 25": 2, "25 to 50": 28, "50 to 75": 21, "75 to 100": 18, "100 to 125": 15, "125 to 150": 6, "150 to 175": 3, "175 to 200": 2, "200 to 225": 2, "over 225": 4}, "percent_of_heat_by_branch": {"1": 25, "2": 19, "3": 24, "4": 6, "5": 7, "6": 4, "7 to 48": 15}, "modes_that_carry_the_most_heat": [{"branch": 3, "at": "q = (1/9, 0, 0)", "equivalent_wavevectors": 2, "frequency_cm-1": 46, "speed_km_per_s": 6.3, "lifetime_ps": 22, "percent_of_heat": 3.4}, {"branch": 3, "at": "q = (0, 0, 1/5)", "equivalent_wavevectors": 2, "frequency_cm-1": 35, "speed_km_per_s": 5.9, "lifetime_ps": 32, "percent_of_heat": 3.3}, {"branch": 3, "at": "q = (0, 1/13, 0)", "equivalent_wavevectors": 2, "frequency_cm-1": 44, "speed_km_per_s": 5.6, "lifetime_ps": 24, "percent_of_heat": 3.3}, {"branch": 3, "at": "q = (0, 1/13, 1/5)", "equivalent_wavevectors": 4, "frequency_cm-1": 61, "speed_km_per_s": 6.1, "lifetime_ps": 9.2, "percent_of_heat": 2.3}, {"branch": 1, "at": "q = (0, 1/13, 1/5)", "equivalent_wavevectors": 4, "frequency_cm-1": 26, "speed_km_per_s": 2.8, "lifetime_ps": 32, "percent_of_heat": 1.7}, {"branch": 2, "at": "q = (1/9, 0, 0)", "equivalent_wavevectors": 2, "frequency_cm-1": 32, "speed_km_per_s": 4.5, "lifetime_ps": 21, "percent_of_heat": 1.6}, {"branch": 1, "at": "q = (0, 0, 1/5)", "equivalent_wavevectors": 2, "frequency_cm-1": 23, "speed_km_per_s": 3.8, "lifetime_ps": 35, "percent_of_heat": 1.5}, {"branch": 3, "at": "q = (1/9, 0, −1/5)", "equivalent_wavevectors": 2, "frequency_cm-1": 63, "speed_km_per_s": 6.4, "lifetime_ps": 12, "percent_of_heat": 1.5}], "heat_capacity_weighted_anharmonic_linewidth_percent_of_frequency": 2.6, "cubic_forces_at_classical_thermal_displacements_percent_of_harmonic": 25, "four_phonon_percent_of_heat_carrying_phonons_scattering": 6, "tunnelling_percent_of_conductivity": 10}, "ground_state": {"method": "r²SCAN", "program": "dft", "energy_above_hull_meV_per_atom": 23, "magnetic_order": "none"}, "notes_on_the_results": {"notes": ["The conductivity would be 6% higher without four-phonon scattering, and unchanged in the relaxation-time approximation.", "Our own correction for the longest sound waves, which phono3py's mesh samples poorly, gives 12% of the conductivity.", "A separate calculation of its harmonic spectrum, by frozen waves, found no imaginary mode at its own wavevectors."]}, "run_times": {"this_property": ["Drawing of randomly displaced supercells: 2 s on 4 vCPUs (AMD EPYC).", "r²SCAN single point, 90 runs: from 22 s (48 atoms, 36 k-points) to 1.9 min (80 atoms, 48 k-points) on 16 vCPUs (AMD EPYC), summing to 74 min.", "phono3py and FourPhonon, phonon Boltzmann transport with three-phonon scattering and randomly sampled four-phonon processes, after a fit of force constants to given forces (16 atoms, 585 three-phonon q-points): 7.4 min on 16 vCPUs (AMD EPYC).", "Together these used 22 vCPU-hours."]}}